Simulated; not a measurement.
{"formula": "LiVO2", "space_group": "C2/m", "property": "lattice thermal conductivity", "of": {"temperature_K": 600}, "method": {"name": "the phonons' Boltzmann equation with three-phonon, four-phonon and isotope scattering but none by spins, and wave-like tunnelling between branches, on forces from r²SCAN+U", "program": "The DFT code, phono3py 4.13 and FourPhonon 1.3, with our own scripts for the force constants", "known_error": "In our test of r²SCAN near 300 K on 7 crystals with such strongly damped phonons, it was typically a factor of 1.4 from the measured value, and mostly too low. None of those was a metal or a magnet, or held hydrogen."}, "notes": ["The crystal is taken as perfectly ordered, and any mixing of its elements on one kind of site, as in a solid solution, would usually lower the conductivity, and greatly if their masses differ widely.", "The conductivity is a mean over directions, for the perfect lattice as it is at 0 K, whether or not that survives to this temperature.", "The force constants were fitted to the forces in 140 randomly displaced supercells, with Born charges found by perturbation theory with PBEsol+U, on the crystal as relaxed in that, with a U of 2.4 eV on V.", "The forces are those of the antiferromagnetic state that was calculated, at 0 K. Heat that the spins carry is left out, and so is their scattering of phonons. That scattering would lower the lattice's part, above all where the spins are disordered. In our test at 300 K, MnF₂, MnO and MnTe, and NiO and Fe₂O₃ with a U, came out at 0.7 to 1.4 times their measured conductivities, but Cr₂O₃ at 3.4 times.", "The strongest bonds set the cubic forces' share, which says little of a loosely held atom.", "The carriers' medians are weighted by the heat that each mode carries, and that of the free path needn't be the product of the other two. These medians follow whichever modes still carry the heat, so more scattering can raise them.", "The carriers' speed along a direction is only its part that way, and the figures that name no direction are of the mean.", "Branches are counted from the lowest at each wavevector.", "The phonons' mesh has 4,114 wavevectors, and a listed mode's share of the heat is that of all its equivalent wavevectors together. The modes nearest Γ also stand for the longer waves that the mesh misses, so their shares, and those of the lowest frequencies, depend on the mesh. The four-phonon rates are sampled at random, so the lifetime and share of a mode that is scattered mostly that way can be far off.", "Tunnelling between branches is in the conductivity, and is left out of the shares of the heat and of the medians.", "The heat capacity and the diffusivity too are the vibrations' alone.", "Wavevectors q are in the reciprocal axes of the conventional cell.", "The remaining notes are on the crystal's structure and ground state.", "In our tests on oxides, the gap in r²SCAN with a U missed measured ones by 0.5 eV on average, and was about as often too wide as too narrow.", "r²SCAN+U can choose the wrong magnetic order, or give one to a crystal that really has none.", "With a U, an order of the d orbitals can distort a crystal far more than it really does."], "caution": "Some of these results are doubtful; see the notes after them.", "structure": {"cell": {"a": 5.087, "b": 2.905, "c": 5.153, "beta": 110.09}, "sites": [["Li", "2a", 0, 0, 0], ["V", "2d", 0, 0.5, 0.5], ["O", "4i", 0.2402, 0, 0.7315]], "relaxed_in": "r²SCAN+U (U = 1 eV on V)", "starting_structure": "a calculated one from the Materials Project"}, "values": {"conductivity_W_per_m_K": 5.1, "conductivity_by_axis_W_per_m_K": {"a": 6.1, "b": 6.2, "c": 3.4}, "principal_conductivities_W_per_m_K": [3.1, 6.1, 6.2], "isotopically_pure_conductivity_W_per_m_K": 5.2, "conductivity_in_100_nm_grains_W_per_m_K": 4.6, "conductivity_by_axis_within_one_100_nm_grain_W_per_m_K": {"a": 5.4, "b": 5.8, "c": 2.9}, "frequency_below_which_heat_is_carried_in_100_nm_grains_cm-1": {"50%": 171, "90%": 461}, "percent_of_heat_by_the_lowest_three_branches_in_100_nm_grains": 78, "lattice_thermal_diffusivity_mm2_per_s": 1.2, "isochoric_heat_capacity_MJ_per_m3_K": 4.3, "heat_carriers": {"median_free_path_nm": 4.6, "median_speed_km_per_s": 4.3, "median_lifetime_ps": 1.1, "percent_of_heat_capacity_that_carries_half_the_heat": 2.4}, "heat_carriers_along_the_best_direction": {"median_speed_km_per_s": 3.2, "median_lifetime_ps": 0.92, "percent_of_heat_capacity_that_carries_half_the_heat": 2.0}, "heat_carriers_along_the_worst_direction": {"median_speed_km_per_s": 2.7, "median_lifetime_ps": 1.7, "percent_of_heat_capacity_that_carries_half_the_heat": 0.46}, "frequency_below_which_heat_is_carried_cm-1": {"50%": 157, "90%": 440}, "percent_of_heat_by_frequency_cm-1": {"0 to 100": 30, "100 to 200": 36, "200 to 300": 18, "300 to 400": 3, "400 to 500": 7, "500 to 600": 6, "over 600": 1}, "percent_of_heat_by_branch": {"1": 16, "2": 37, "3": 27, "4": 3, "5": 2, "6": 1, "7 to 12": 14}, "modes_that_carry_the_most_heat": [{"branch": 3, "at": "q = (0, 0, 1/11)", "equivalent_wavevectors": 2, "frequency_cm-1": 46, "speed_km_per_s": 7.3, "lifetime_ps": 20, "percent_of_heat": 2.2}, {"branch": 2, "at": "q = (1/11, 0, −1/11)", "equivalent_wavevectors": 2, "frequency_cm-1": 35, "speed_km_per_s": 4.8, "lifetime_ps": 40, "percent_of_heat": 2.0}, {"branch": 3, "at": "q = (1/11, 0, 0)", "equivalent_wavevectors": 2, "frequency_cm-1": 52, "speed_km_per_s": 8.1, "lifetime_ps": 14, "percent_of_heat": 1.9}, {"branch": 3, "at": "q = (1/11, 1/17, −1/11)", "equivalent_wavevectors": 4, "frequency_cm-1": 81, "speed_km_per_s": 8.2, "lifetime_ps": 4.3, "percent_of_heat": 1.1}, {"branch": 3, "at": "q = (0, 1/17, 0)", "equivalent_wavevectors": 2, "frequency_cm-1": 59, "speed_km_per_s": 8.7, "lifetime_ps": 5.6, "percent_of_heat": 1.1}, {"branch": 2, "at": "q = (0, 1/17, 1/11)", "equivalent_wavevectors": 4, "frequency_cm-1": 50, "speed_km_per_s": 5.4, "lifetime_ps": 8.0, "percent_of_heat": 0.9}, {"branch": 2, "at": "q = (1/11, 1/17, 0)", "equivalent_wavevectors": 4, "frequency_cm-1": 47, "speed_km_per_s": 5.4, "lifetime_ps": 8.1, "percent_of_heat": 0.9}, {"branch": 1, "at": "q = (1/11, 0, −1/11)", "equivalent_wavevectors": 2, "frequency_cm-1": 34, "speed_km_per_s": 4.8, "lifetime_ps": 15, "percent_of_heat": 0.8}], "heat_capacity_weighted_anharmonic_linewidth_percent_of_frequency": 6.2, "that_linewidth_without_four_phonon_scattering_percent": 3.7, "cubic_forces_at_classical_thermal_displacements_percent_of_harmonic": 23, "four_phonon_percent_of_heat_carrying_phonons_scattering": 17, "tunnelling_percent_of_conductivity": 11}, "ground_state": {"method": "r²SCAN+U", "program": "dft", "energy_above_hull_meV_per_atom": 0, "magnetic_order": "antiferromagnetic", "kind_of_order_is_decided_in_this_method": false}, "notes_on_the_results": {"notes": ["The direction of the lowest principal value lies 2° from the normal to a and b.", "The conductivity would be 24% higher without four-phonon scattering, and unchanged in the relaxation-time approximation.", "Our own correction for the longest sound waves, which phono3py's mesh samples poorly, gives 6% of the conductivity.", "The grains' walls are taken to scatter every phonon. The conductivity in grains includes 0.55 W/(m K) of tunnelling, which was calculated again with the walls' scattering added to the modes' widths. The values by axis within one grain include tunnelling.", "Tunnelling isn't calculated again for the mean values without four-phonon scattering and with one isotope of each element, but is held at 0.55 W/(m K).", "By the fitted force constants, the lowest optical mode at Γ is 232 cm⁻¹, moving the atoms mostly along a, with 92% of its kinetic energy on Li; and the lowest mode of the waves that double the cell, at q = (0, 0, 1/2), is 88 cm⁻¹, moving the atoms mostly along b, with 65% of its kinetic energy on V and 35% on O. A mode can be low because its atoms are heavy, so these shares needn't show which atom is held most loosely.", "At 600 K its phonons are strongly damped. Heat then also shifts their frequencies, which is left out, and can change the value by a third or more.", "A separate calculation of its harmonic spectrum, by frozen waves, found no imaginary mode at its own wavevectors.", "The remaining notes are on the crystal's structure and ground state.", "The crystal's relaxation began in space group R-3m with 4 atoms in the primitive cell, and didn't keep that symmetry.", "The magnetic order is undecided, since the states that were compared may fill their orbitals differently."]}, "run_times": {"this_property": ["Drawing of randomly displaced supercells: 1 s on 4 vCPUs (AMD EPYC).", "r²SCAN+U single point, 124 runs (spin-polarised): from 16 s (32 atoms, 18 k-points) to 50 s (40 atoms, 18 k-points) on 16 vCPUs (AMD EPYC), summing to 54 min.", "r²SCAN+U single point, 20 runs (24 atoms, spin-polarised): from 24 s (24 k-points) to 39 s (3×3×3 k-mesh) on 4 vCPUs (AMD EPYC), summing to 11 min.", "PBEsol+U single point, 5 runs (8 atoms, spin-polarised): from 6 s (80 k-points, light settings) to 13 s (560 k-points) on 4 vCPUs (AMD EPYC), summing to 41 s.", "PBEsol+U search for the lowest filling of the orbitals, 2 runs (8 atoms, 45 k-points, spin-polarised, light settings): 2 to 10 s each on 4 vCPUs (AMD EPYC).", "PBEsol+U relaxation (8 atoms, 120 k-points, spin-polarised, 8 steps): 15 s on 4 vCPUs (AMD EPYC).", "PBEsol+U single point with band energies (8 atoms, 560 k-points, bands at 446 k-points, spin-polarised): 12 s on 16 vCPUs (AMD EPYC).", "PBEsol+U single point with band energies, 2 runs (8 atoms, 560 k-points, spin-polarised): 13 s (bands at 33 k-points) and 14 s (bands at 23 k-points) on 4 vCPUs (AMD EPYC).", "PBEsol+U DFPT permittivity and Born charges with their ground state (8 atoms, 324 k-points, 360-point k-mesh for the field's response in a reduced basis, 1,344-point k-mesh for the sum of the electric susceptibility, spin-polarised): 2.5 min on 16 vCPUs (AMD EPYC).", "phono3py and FourPhonon, phonon Boltzmann transport with three-phonon scattering and randomly sampled four-phonon processes, after a fit of force constants to given forces (4 atoms, 4,114 three-phonon q-points): 9.2 min on 16 vCPUs (AMD EPYC).", "Together these used 18 vCPU-hours."]}}